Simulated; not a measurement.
{"formula": "WNiB", "space_group": "Pnma", "property": "relaxed structure and formation energy", "method": {"name": "r²SCAN", "program": "our DFT code", "known_error": "On alloys and other crystals with few anions or none in our tests, it missed measured formation enthalpies by 0.05 eV per atom and volumes by 1.5% on average. Its competing phases and elements may have used any of our builds. Put on one zero, their energies agreed within 0.13 meV per atom in nine of ten, but about one magnetic run in fifty ended in another state."}, "notes": ["A learned potential took the relaxation's first steps, and DFT finished it. No distortion of lower symmetry was looked for, except any that an order of spins or orbitals brings, so the crystal may be unstable against one.", "The values with spin–orbit coupling rest on a further run, with no atom moved. All the others leave it out. In our tests on six compounds, our DFT code and VASP differed by 0.01 eV per atom on average in the coupling's effect on the formation energy.", "The hull is built from a list of measured and predicted phases of these elements, in the same method. Most of those were relaxed by a learned potential and then loosely by DFT, which in a few left the potential's cell as it was.", "In our tests the cohesive energies of 22 transition metals missed by 0.4 eV per atom on average, and a compound carries its elements' errors in proportion.", "The states at the Fermi level are averaged over about 0.1 eV.", "The formation energy is relative to bcc W, ferromagnetic fcc Ni and α-rhombohedral B.", "Our list of phases has no other structure of this formula, so none was compared."], "structure": {"cell": {"a": 5.706, "b": 3.254, "c": 6.606}, "sites": [["W", "4c", 0.0285, 0.25, 0.1695], ["Ni", "4c", 0.1454, 0.25, 0.5581], ["B", "4c", 0.2708, 0.25, 0.87]], "relaxed_in": "r²SCAN", "before_relaxation": {"source": "a calculated one from the Alexandria database", "space_group": "Pnma", "cell": {"a": 5.749, "b": 3.28, "c": 6.66}, "sites": [["W", "4c", 0.0287, 0.25, 0.1693], ["Ni", "4c", 0.1457, 0.25, 0.5578], ["B", "4c", 0.2703, 0.25, 0.8699]]}}, "values": {"formation_energy_eV_per_atom": -0.368, "energy_above_hull_meV_per_atom": 14, "cohesive_energy_eV_per_atom": 6.64, "band_gap_eV": 0.0, "states_at_fermi_level_per_eV_per_atom": 0.55, "unenhanced_sommerfeld_coefficient_mJ_per_K2_per_mol_of_atoms": 1.3, "density_g_per_cm3": 13.72, "volume_Å3_per_atom": 10.22, "magnetic_order": "none", "formation_energy_with_spin_orbit_eV_per_atom": -0.356, "band_gap_with_spin_orbit_eV": 0.0, "states_at_fermi_level_with_spin_orbit_per_eV_per_atom": 0.55, "dimensions_of_bonding": 3, "is_polar": false, "nearest_neighbours_Å": {"Ni–B": 2.1, "W–B": 2.37}, "neighbours": {"W": "5 B (2 at 2.37, 2 at 2.39 and 1 at 2.41 Å), 6 Ni (2 at 2.58, 2 at 2.62 and 2 at 2.65 Å) and 4 W (2 at 2.79 and 2 at 3.04 Å)", "Ni": "4 B (2 at 2.10, 1 at 2.18 and 1 at 2.19 Å), 2 Ni at 2.45 Å and 6 W (2 at 2.58, 2 at 2.62 and 2 at 2.65 Å) [NiB₄ tetrahedron, angles 97 to 119°]", "B": "4 Ni (2 at 2.10, 1 at 2.18 and 1 at 2.19 Å) and 5 W (2 at 2.37, 2 at 2.39 and 1 at 2.41 Å)"}, "lowest_mixture_of_other_formulas": [{"formula": "W2NiB2", "space_group": "Immm", "share_of_atoms": 0.769, "formation_energy_eV_per_atom": -0.455, "structure_is_from": "the Materials Project"}, {"formula": "WNi4", "space_group": "I4/m", "share_of_atoms": 0.128, "formation_energy_eV_per_atom": -0.061, "structure_is_from": "the Materials Project"}, {"formula": "Ni3B", "space_group": "Pnma", "share_of_atoms": 0.103, "formation_energy_eV_per_atom": -0.241, "structure_is_from": "the Materials Project"}], "energy_above_that_mixture_meV_per_atom": 14}, "notes_on_the_results": {"notes": ["The relaxed crystal is itself among the listed phases, one built by analogy with a form of WFeB.", "No lower state came from starting with parallel or opposed spins."]}, "run_times": {"relaxation_and_ground_state": ["The learned potential PET-OMat, first guess at the structure, which DFT may not use (12 atoms): 11 s on 4 vCPUs (Intel Xeon).", "Our DFT code, r²SCAN single point, 9 runs (12 atoms): from 13 s (270 k-points, light settings) to 35 s (270 k-points, spin-polarised, light settings) on 4 vCPUs (AMD EPYC), summing to 3.3 min.", "Our DFT code, r²SCAN single point, 3 runs (spin-polarised, light settings): from 6 s (12 atoms, 270 k-points) to 20 s (24 atoms, 128 k-points) on 16 vCPUs (AMD EPYC), summing to 42 s.", "Our DFT code, r²SCAN relaxation (12 atoms, 320 k-points, 6 steps): 13 s on 16 vCPUs (AMD EPYC).", "Our DFT code, r²SCAN single point with band energies (12 atoms, 360 k-points, bands at 292 k-points): 10 s on 16 vCPUs (AMD EPYC).", "Our DFT code, r²SCAN single point with density of states (12 atoms, 225 k-points, 1,800-point k-mesh for the density of states): 10 s on 16 vCPUs (AMD EPYC).", "Our DFT code, r²SCAN+SOC single point with density of states (12 atoms, 225 k-points, 1,800-point k-mesh for the density of states): 33 s on 16 vCPUs (AMD EPYC).", "Together these used 43 vCPU-minutes."]}}